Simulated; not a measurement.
{"material": "Cu(111) on RhSi(001) (FeSi structure)", "family": "metal films on silicides and a germanide", "design": {"metal": "Cu(111)", "substrate": "RhSi(001)"}, "interface": "Cu(111) on RhSi(001) (FeSi structure)", "metal_structure": "fcc", "model": "A clean film on a clean face, at 0 K. It is strained to a common cell with at least six of its atoms to a layer, and never to a smaller one or a multiple of that, even where the two lattices match, so it usually meets the face at many different sites. The work of adhesion is the work to part them, or twice the metal's surface energy if that is less. The contact angle follows from it by the Young–Dupré equation.", "method": "r²SCAN+rVV10 with PAW at 450 eV, in the DFT code. The learned potential PET-MAD searched for the face's reconstruction and the film's placing, and DFT relaxed the lowest that it found, with the ceramic's lower half held and the film's outer layers rigid. There is no dipole correction. Each material's crystal and surface energy, and an insulator's band edges, were calculated once beforehand, and aren't among this design's timed runs.", "check_against_measurements": {"summary": "No measurement of wetting was found for these crystals, so the values are unchecked. On insulating oxides and halides, the same method's changes were 0.73 J/m² off, against 0.84 for predicting none.", "properties": {}}, "known_limit": "The work to part is the strained film's, while the metal's surface energy is the unstrained one. The contact angle, the cap on the work of adhesion and any interface energy therefore mix the two, and may be biased where the strain changes the film's area by over 5%, as it does in this cell. The size of that bias wasn't calculated.", "work_of_adhesion_J_per_m2": 2.85, "work_to_part_J_per_m2": 2.85, "work_to_part_before_sides_relax_J_per_m2": 3.09, "work_to_part_by_PET_MAD_J_per_m2": 2.44, "given_back_as_sides_relax_J_per_m2": {"film": 0.19, "ceramic": 0.06}, "contact_angle_degrees": 57, "metal_surface_energy_J_per_m2": 1.85, "ceramic_surface_energy_mean_of_both_faces_J_per_m2": 1.84, "first_layer_above_highest_ceramic_atom_angstrom": 1.93, "first_layer_to_nearest_ceramic_atom": {"Cu–Rh": {"least_angstrom": 2.4, "mean_angstrom": 2.65, "film_atoms": 15, "film_atoms_near_the_least": 10, "near_means_within_angstrom": 0.35}, "Cu–Si": {"least_angstrom": 2.27, "mean_angstrom": 2.61, "film_atoms": 15, "film_atoms_near_the_least": 9, "near_means_within_angstrom": 0.35}}, "in_the_top_angstrom_of_a_cell_of_the_bare_face": "2 Rh and 2 Si", "area_angstrom2": 87.3, "film_principal_strains": [0.0497, 0.0101], "angle_as_laid_between_film_shortest_in_plane_bond_and_face_shortest_repeat_degrees": 14.0, "k_mesh": [3, 3, 1], "crystals": ["RhSi is indexed in P213, with a = 4.672 Å, as DFT relaxed it. It started from the Materials Project's entry mp-1483, which PET-MAD relaxed first."], "structure_relaxed_by_PET_MAD": {"cell_angstrom": [[9.345, 0.0, 0.0], [0.0, 9.345, 0.0], [0.0, 0.0, 26.867]], "elements": ["Rh", "Rh", "Rh", "Rh", "Si", "Si", "Si", "Si", "Si", "Si", "Si", "Si", "Rh", "Rh", "Rh", "Rh", "Rh", "Rh", "Rh", "Rh", "Si", "Si", "Si", "Si", "Si", "Si", "Si", "Si", "Rh", "Rh", "Rh", "Rh", "Rh", "Rh", "Rh", "Rh", "Si", "Si", "Si", "Si", "Si", "Si", "Si", "Si", "Rh", "Rh", "Rh", "Rh", "Rh", "Rh", "Rh", "Rh", "Si", "Si", "Si", "Si", "Si", "Si", "Si", "Si", "Rh", "Rh", "Rh", "Rh", "Cu", "Cu", "Cu", "Cu", "Cu", "Cu", "Cu", "Cu", "Cu", "Cu", "Cu", "Cu", "Cu", "Cu", "Cu", "Cu", "Cu", "Cu", "Cu", "Cu", "Cu", "Cu", "Cu", "Cu", "Cu", "Cu", "Cu", "Cu", "Cu", "Cu", "Cu", "Cu", "Cu", "Cu", "Cu", "Cu", "Cu", "Cu", "Cu", "Cu", "Cu", "Cu", "Cu", "Cu", "Cu", "Cu", "Cu", "Cu", "Cu", "Cu", "Cu", "Cu", "Cu", "Cu", "Cu", "Cu", "Cu", "Cu", "Cu", "Cu"], "positions_angstrom": [[0.8, 0.719, 5.5], [0.8, 5.392, 5.5], [5.473, 0.719, 5.5], [5.473, 5.392, 5.5], [1.581, 2.99, 5.532], [1.581, 7.663, 5.532], [6.253, 2.99, 5.532], [6.253, 7.663, 5.532], [3.127, 0.755, 6.176], [3.127, 5.428, 6.176], [7.799, 0.755, 6.176], [7.799, 5.428, 6.176], [3.933, 3.064, 6.316], [3.933, 7.736, 6.316], [8.605, 3.064, 6.316], [8.605, 7.736, 6.316], [1.633, 3.95, 7.76], [1.633, 8.623, 7.76], [6.305, 3.95, 7.76], [6.305, 8.623, 7.76], [0.742, 1.603, 7.733], [0.742, 6.275, 7.733], [5.415, 1.603, 7.733], [5.415, 6.275, 7.733], [3.935, 3.935, 8.598], [3.935, 8.608, 8.598], [8.608, 3.935, 8.598], [8.608, 8.608, 8.598], [3.05, 1.622, 8.622], [3.05, 6.295, 8.622], [7.722, 1.622, 8.622], [7.722, 6.295, 8.622], [0.711, 0.747, 10.06], [0.727, 5.409, 10.076], [5.379, 0.733, 10.064], [5.388, 5.4, 10.069], [1.598, 3.085, 10.106], [1.601, 7.76, 10.083], [6.278, 3.097, 10.106], [6.266, 7.767, 10.109], [3.062, 0.709, 10.928], [3.061, 5.379, 10.926], [7.715, 0.758, 10.923], [7.727, 5.441, 10.953], [3.955, 3.061, 10.961], [3.96, 7.719, 10.956], [8.621, 3.118, 10.938], [8.621, 7.778, 10.926], [1.563, 3.924, 12.45], [1.569, 8.634, 12.383], [6.277, 4.007, 12.451], [6.22, 8.674, 12.447], [0.766, 1.601, 12.506], [0.723, 6.254, 12.494], [5.429, 1.625, 12.549], [5.409, 6.303, 12.589], [3.96, 3.931, 13.222], [3.867, 8.524, 13.272], [8.602, 4.085, 13.273], [8.6, 8.779, 13.165], [3.141, 1.536, 13.217], [3.04, 6.217, 13.191], [7.786, 1.676, 13.162], [7.76, 6.41, 13.212], [5.025, 2.626, 15.015], [2.465, 2.058, 15.486], [9.421, 1.194, 15.177], [6.903, 0.62, 15.266], [5.576, 5.123, 14.978], [3.053, 4.532, 15.281], [0.644, 3.755, 15.207], [7.467, 3.185, 15.259], [6.276, 7.56, 15.145], [3.835, 7.097, 15.395], [1.267, 6.307, 15.176], [8.153, 5.541, 15.448], [4.444, 0.214, 15.28], [1.97, 8.84, 15.111], [8.773, 8.033, 15.321], [6.408, 2.098, 17.233], [3.977, 1.545, 17.314], [1.422, 0.858, 17.294], [8.311, 0.239, 17.289], [7.011, 4.568, 17.318], [4.576, 3.998, 17.198], [2.056, 3.448, 17.354], [8.929, 2.73, 17.252], [7.671, 7.096, 17.31], [5.242, 6.444, 17.263], [2.714, 5.919, 17.292], [9.598, 5.242, 17.32], [5.812, 8.938, 17.265], [3.319, 8.434, 17.328], [0.876, 7.738, 17.263], [7.858, 1.685, 19.311], [5.366, 1.062, 19.311], [2.874, 0.439, 19.311], [0.382, -0.184, 19.311], [8.481, 4.176, 19.311], [5.989, 3.554, 19.311], [3.497, 2.931, 19.311], [1.005, 2.308, 19.311], [9.104, 6.668, 19.311], [6.612, 6.046, 19.311], [4.12, 5.422, 19.311], [1.628, 4.8, 19.311], [7.235, 8.538, 19.311], [4.743, 7.914, 19.311], [2.251, 7.292, 19.311], [4.951, 2.515, 21.367], [2.459, 1.892, 21.367], [9.312, 1.269, 21.367], [6.82, 0.646, 21.367], [5.574, 5.007, 21.367], [3.082, 4.384, 21.367], [0.59, 3.761, 21.367], [7.443, 3.138, 21.367], [6.197, 7.499, 21.367], [3.705, 6.876, 21.367], [1.213, 6.253, 21.367], [8.066, 5.63, 21.367], [4.328, 0.023, 21.367], [1.836, 8.745, 21.367], [8.689, 8.122, 21.367]]}, "structure_relaxed_by_DFT": {"cell_angstrom": [[9.345, 0.0, 0.0], [0.0, 9.345, 0.0], [0.0, 0.0, 26.867]], "elements": ["Rh", "Rh", "Rh", "Rh", "Si", "Si", "Si", "Si", "Si", "Si", "Si", "Si", "Rh", "Rh", "Rh", "Rh", "Rh", "Rh", "Rh", "Rh", "Si", "Si", "Si", "Si", "Si", "Si", "Si", "Si", "Rh", "Rh", "Rh", "Rh", "Rh", "Rh", "Rh", "Rh", "Si", "Si", "Si", "Si", "Si", "Si", "Si", "Si", "Rh", "Rh", "Rh", "Rh", "Rh", "Rh", "Rh", "Rh", "Si", "Si", "Si", "Si", "Si", "Si", "Si", "Si", "Rh", "Rh", "Rh", "Rh", "Cu", "Cu", "Cu", "Cu", "Cu", "Cu", "Cu", "Cu", "Cu", "Cu", "Cu", "Cu", "Cu", "Cu", "Cu", "Cu", "Cu", "Cu", "Cu", "Cu", "Cu", "Cu", "Cu", "Cu", "Cu", "Cu", "Cu", "Cu", "Cu", "Cu", "Cu", "Cu", "Cu", "Cu", "Cu", "Cu", "Cu", "Cu", "Cu", "Cu", "Cu", "Cu", "Cu", "Cu", "Cu", "Cu", "Cu", "Cu", "Cu", "Cu", "Cu", "Cu", "Cu", "Cu", "Cu", "Cu", "Cu", "Cu", "Cu", "Cu"], "positions_angstrom": [[0.8, 0.719, 5.5], [0.8, 5.392, 5.5], [5.473, 0.719, 5.5], [5.473, 5.392, 5.5], [1.581, 2.99, 5.532], [1.581, 7.663, 5.532], [6.253, 2.99, 5.532], [6.253, 7.663, 5.532], [3.127, 0.755, 6.176], [3.127, 5.428, 6.176], [7.799, 0.755, 6.176], [7.799, 5.428, 6.176], [3.933, 3.064, 6.316], [3.933, 7.736, 6.316], [8.605, 3.064, 6.316], [8.605, 7.736, 6.316], [1.633, 3.95, 7.76], [1.633, 8.623, 7.76], [6.305, 3.95, 7.76], [6.305, 8.623, 7.76], [0.742, 1.603, 7.733], [0.742, 6.275, 7.733], [5.415, 1.603, 7.733], [5.415, 6.275, 7.733], [3.935, 3.935, 8.598], [3.935, 8.608, 8.598], [8.608, 3.935, 8.598], [8.608, 8.608, 8.598], [3.05, 1.622, 8.622], [3.05, 6.295, 8.622], [7.722, 1.622, 8.622], [7.722, 6.295, 8.622], [0.711, 0.745, 10.047], [0.722, 5.401, 10.058], [5.384, 0.735, 10.062], [5.386, 5.4, 10.058], [1.607, 3.081, 10.111], [1.609, 7.748, 10.088], [6.284, 3.091, 10.116], [6.277, 7.762, 10.118], [3.078, 0.712, 10.915], [3.07, 5.38, 10.917], [7.742, 0.763, 10.913], [7.741, 5.442, 10.932], [3.962, 3.052, 10.949], [3.976, 7.712, 10.949], [8.651, 3.108, 10.941], [8.646, 7.766, 10.924], [1.602, 3.952, 12.432], [1.608, 8.671, 12.356], [6.317, 4.029, 12.412], [6.259, 8.694, 12.417], [0.783, 1.619, 12.498], [0.742, 6.271, 12.475], [5.443, 1.634, 12.519], [5.429, 6.323, 12.565], [3.993, 3.965, 13.186], [3.903, 8.557, 13.24], [8.62, 4.116, 13.251], [8.619, 8.812, 13.161], [3.158, 1.569, 13.21], [3.048, 6.258, 13.18], [7.795, 1.72, 13.152], [7.778, 6.443, 13.193], [5.023, 2.619, 14.978], [2.455, 2.018, 15.455], [9.444, 1.169, 15.117], [6.911, 0.618, 15.206], [5.575, 5.121, 14.92], [3.036, 4.505, 15.212], [0.647, 3.714, 15.138], [7.433, 3.219, 15.206], [6.267, 7.56, 15.065], [3.852, 7.089, 15.36], [1.256, 6.287, 15.106], [8.167, 5.543, 15.397], [4.45, 0.223, 15.237], [1.986, 8.806, 15.045], [8.786, 8.03, 15.282], [6.412, 2.094, 17.161], [3.98, 1.544, 17.246], [1.419, 0.832, 17.229], [8.311, 0.234, 17.216], [7.004, 4.576, 17.243], [4.578, 3.998, 17.123], [2.05, 3.439, 17.277], [8.926, 2.721, 17.165], [7.661, 7.089, 17.225], [5.243, 6.443, 17.199], [2.704, 5.906, 17.207], [9.604, 5.219, 17.241], [5.818, 8.935, 17.19], [3.313, 8.432, 17.252], [0.874, 7.72, 17.195], [7.856, 1.677, 19.219], [5.364, 1.054, 19.219], [2.872, 0.431, 19.219], [0.38, -0.192, 19.219], [8.48, 4.169, 19.219], [5.988, 3.546, 19.219], [3.496, 2.923, 19.219], [1.004, 2.3, 19.219], [9.102, 6.661, 19.219], [6.61, 6.038, 19.219], [4.118, 5.415, 19.219], [1.626, 4.792, 19.219], [7.234, 8.53, 19.219], [4.742, 7.907, 19.219], [2.25, 7.284, 19.219], [4.949, 2.508, 21.275], [2.457, 1.885, 21.275], [9.31, 1.262, 21.275], [6.818, 0.639, 21.275], [5.572, 5.0, 21.275], [3.08, 4.377, 21.275], [0.588, 3.754, 21.275], [7.441, 3.131, 21.275], [6.195, 7.492, 21.275], [3.703, 6.869, 21.275], [1.211, 6.246, 21.275], [8.064, 5.623, 21.275], [4.326, 0.016, 21.275], [1.834, 8.738, 21.275], [8.687, 8.115, 21.275]]}, "run_times": ["search of a film's placings with PET-MAD (124 atoms): 61 s on 16 vCPUs (AMD EPYC).", "r²SCAN+rVV10 relaxation of a slab, 5 runs (60 to 124 atoms): 34 to 317 s each on 16 vCPUs (AMD EPYC)."]}